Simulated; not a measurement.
{"formula": "PtGeSe", "space_group": "Pca2_1", "property": "point defect", "of": {"defect": "Pt vacancy"}, "method": {"name": "r²SCAN supercell at one k-point, searched from several starting structures in PBEsol, corrected for its size, and set against HSE06's band edges", "program": "VASP 6.6.1, with our DFT code for the band edges and the permittivity, and pydefect 0.10.1 for the correction", "known_error": "This sort of defect wasn't checked systematically, but donors' levels deeper than 0.1 eV were 0.4 eV from measured ones on average, and anion vacancies' 0.6 eV; formation energies were 0.5 eV off for Schottky and Frenkel pairs, nearly all in halides, and a like calculation of neutral oxygen vacancies was 0.8 eV off."}, "notes": ["Charges from +4 to −4 were calculated, in a supercell of 48 atoms whose images lie 10.5 Å apart. There, at one mean-value k-point, away from Γ, VASP relaxed 27 defect structures with PBEsol, and then, with r²SCAN, the best at each charge that the defect held. A relaxation stops, often at its first step in the second functional, once it is predicted to gain under 4 meV more in the first or 8 meV in the second, and that gain is counted. One that runs out of steps may have up to 50 meV left. The size correction (after Kumagai and Oba) uses a static permittivity of 23 to 26 by axis."], "caution": "Some of these results are doubtful; see the notes after them.", "values": {"host_band_gap_eV": 0.85, "stable_charges": [2, 0], "further_charges_may_be_stable": true, "transition_levels": [{"charges": "+2/0", "above_valence_band_eV": 0.39, "below_conduction_band_eV": 0.46}], "formation_energy_with_fermi_level_at_valence_band_top_eV": {"+4": 2.61, "+3": 2.1, "+2": 1.76, "+1": 2.21, "0": 2.54, "-2": 4.43, "-3": 5.59, "-4": 6.94}, "formation_energy_with_fermi_level_in_mid_gap_eV": 2.54, "growth_for_these_energies": {"favours_the_defect": "most", "chemical_potentials_from_elements_at_0_K_eV": {"Pt": -1.37}, "in_equilibrium_with": ["elemental Ge", "solid GeSe₂ from the Materials Project"]}, "opposite_growth": {"chemical_potentials_from_elements_at_0_K_eV": {"Pt": -0.12}, "in_equilibrium_with": ["solid Pt₂Ge (structure by analogy)", "solid Pt₅Se₄ from the Materials Project"], "adds_to_formation_energy_eV": 1.25}, "capture_of_a_carrier": {"charge_before": 1, "captures": "hole", "zero_phonon_line_eV": 0.45, "relaxation_energy_eV": 0.34, "mean_phonon_energy_meV": 15, "huang_rhys_factor": 23.0, "classical_barrier_to_nonradiative_capture_eV": 0.01, "emission_peak_if_radiative_eV": null, "emission_width_at_300_K_eV": null}}, "structure": {"cell": {"a": 6.054, "b": 6.111, "c": 6.025}, "sites": [["Pt", "4a", -0.0095, 0.2605, 0], ["Ge", "4a", 0.1177, 0.6253, 0.1212], ["Se", "4a", 0.1166, 0.1368, 0.3886]], "relaxed_in": "r²SCAN", "starting_structure": "a measured one from the Crystallography Open Database"}, "ground_state": {"method": "r²SCAN", "program": "our DFT code", "energy_above_hull_meV_per_atom": 0, "magnetic_order": "none"}, "notes_on_the_results": {"notes": ["Aligned by the mean electrostatic potential, HSE06's valence-band top lies 0.16 eV below r²SCAN's, and its conduction-band bottom 0.08 eV above r²SCAN's, whose gap is 0.61 eV with the supercell's settings. These values leave out spin–orbit coupling, which hardly changes the ground state's gap. Unless it is said below, a deep level stays put while those edges move, so its depth changes by that edge's shift.", "The level (+2/0) takes more than one electron at once, but there the charge +1 lies 0.06 eV higher, so near that a negative U isn't shown. No negative state was found to be stable in the gap (though the crossing (0/−1) lies only 0.02 eV inside the conduction band).", "At a charge of 0, its 3 nearest Ge (at first 2.47 Å away) move by up to 0.4 Å outwards, and its 3 nearest Se (at first 2.58 to 2.60 Å away) move about 0.05 Å inwards. At a charge of +2, its 3 nearest Ge (at first 2.47 Å away) move about 0.5 Å outwards, and its 3 nearest Se (at first 2.58 to 2.60 Å away) move about 0.05 Å inwards.", "At a charge of −2 it or the atoms near it can rearrange, but the best such structure that was found misses being stable by 0.18 eV where it comes nearest: its 3 nearest Ge (at first 2.47 Å away) move about 0.1 Å inwards, and its 3 nearest Se (at first 2.58 to 2.60 Å away) move by under 0.05 Å on average.", "At a charge of +1 the defect can capture a hole from the valence-band top, which frees 0.45 eV. The atoms then move, by 3.8 amu^½ Å in mass-weighted distance, and give 0.34 eV to phonons, so the emission peaks at 0.11 eV. Of that relaxation, 0.03 eV is the correction for the cell's size, mostly for the ions' polarisation beyond it. The motion and its forces are only those within the cell. By the forces that set off that motion, the phonons' mean energy is 15 meV, and so the Huang–Rhys factor is 23. That makes the band 0.17 eV wide at half its height in the cold, and 0.32 eV at 300 K. The two states' parabolas cross 0.01 eV up, which is the classical barrier to capture without light. Any error in HSE06's gap passes into these energies. This capture is at the level (+2/+1), 0.45 eV above the valence-band top and 0.40 eV below the conduction-band bottom. That isn't among the levels above, since the state at a charge of +1 misses being stable by 0.06 eV where it comes nearest. In that state, with one unpaired electron and 34% of the atoms' spin on one Ge and one Pt, its 3 nearest Ge (at first 2.47 Å away) move by 0.2 to 0.5 Å outwards, and its 3 nearest Se (at first 2.58 to 2.60 Å away) move about 0.05 Å inwards. Stiff modes rule the phonons' mean energy, so the Huang–Rhys factor is a lower bound. By these energies so much of what the capture frees goes to phonons that it would hardly give light, so its peak and width are only for information. In our tests in GaN, this method's emission peaks were 0.15 to 0.9 eV too low.", "These numbers aren't settled, and are only for information. With the Fermi level at the valence-band top, the formation energy came out at 3.41 eV at a charge of −1.", "At a charge of +4, +3, −3 and −4, where it isn't stable, the last carriers may be the band's own, which only so small a cell holds near the defect. The size correction reaches 1.9 eV, so the energy at a charge of −4 is less sure.", "The remaining notes are on the crystal's structure and ground state.", "At its size, the gap in r²SCAN is typically 20 to 40% too narrow, by our tests, and can be under half the real one."]}, "run_times": {"this_property": ["Our DFT code, HSE06 single point with band energies (12 atoms, 5×5×5 k-mesh, bands at 6 k-points): 4.4 min on 16 vCPUs (AMD EPYC).", "Our DFT code, HSE06 single point (12 atoms, 5×5×5 k-mesh): 2.8 min on 16 vCPUs (AMD EPYC).", "Our DFT code, r²SCAN single point with band energies (12 atoms, 5×5×5 k-mesh, bands at 4 k-points): 18 s on 4 vCPUs (AMD EPYC).", "Our DFT code, r²SCAN DFPT Γ-point phonons, permittivity and Born charges with their ground state (12 atoms, 96 k-points, 8×8×8 k-mesh for the density and further k-points of its own for the field's response): 3.2 min on 16 vCPUs (AMD EPYC).", "pydefect, finite-size charge corrections, 34 runs: 2 to 3 s each on 4 vCPUs, summing to 69 s.", "Its runs, timed or not, include those on the perfect crystal, and any on an element, but not those behind its hull of competing phases."]}}